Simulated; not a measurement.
{"material": "amorphous Si₈₃La₁₇ oxide", "family": "silicate glasses and oxynitrides", "design": {"base": "Si", "second": "La", "second_percent": 17, "third": null, "third_percent": 0, "fourth": null, "fourth_percent": 0, "nitrogen": 0}, "nominal_atomic_percent": {"La": 5.83, "O": 65.69, "Si": 28.47}, "method": "One cell of this glass, which learned potentials quenched from the melt and DFT then relaxed. One cell's values scatter about the glass's. Springs kept the hot anions from pairing. So fast a quench leaves more disorder than a real glass has, and the composition may really crystallise or unmix. VASP then calculated the cells in r²SCAN+rVV10 at one k-point, without spin. A cell counts as relaxed if no force is over 0.15 eV/Å. A learned potential proposes how the ions follow a strain or a field, and directions in which it slides are pinned. That can leave one cell's modulus a fifth too high. The moduli are Voigt's averages, an upper bound. Neighbours are counted within 1.32 times the cation's usual distance to its three nearest anions, and their means are over the cations. The mean bond length averages each kind of bond's median. The formation energy is from the elements' crystals and molecules, whose runs had their own cutoff and k-meshes, with no correction. The electrons' responses are plain r²SCAN's. The spectrum is of independent electrons on a finer mesh, with the empty bands raised by HSE06's shift. Tauc's line is fitted where α is 30,000 to 100,000 per cm, and no gap is given where it ends well below the cells' lowest transitions. The index is at 633 nm, from ε∞ in a finite field, with that spectrum's dispersion.", "check_against_measurements": {"summary": "Against measurements on dense films and bulk glasses of oxides and oxynitrides, this method's mean error, and its root-mean-square error in a change, were: density 1% low and 5% (45 cases); Young's modulus 18% low and 21% (29 cases); index 1% high and 3% (34 cases); dielectric constant κ 3% low and 37% (76 cases); Tauc gap 13% low and 23% (31 cases, and 1 with no value). Over amorphous materials of all sorts, they were 1% high and 2% for 50 bond lengths, and 1% high and 13% for 53 coordination numbers. No formation energy or thermal conductivity was compared.", "properties": {"density": {"bar": "met", "least_change_taken_as_resolved": "12%"}, "Young's modulus": {"bar": "missed, with an error in a change of 21% (23% among films), against a bar of 11% and 64% for predicting no change", "least_change_taken_as_resolved": "26%"}, "refractive index": {"bar": "missed, with an error in a change of 4.1% among films, against a bar of 3.5% and 19% for predicting no change", "least_change_taken_as_resolved": "7%"}, "dielectric constant κ": {"bar": "missed, with an error in a change of 37% (45% among films), against a bar of 15% and 90% for predicting no change", "least_change_taken_as_resolved": "45%"}, "Tauc gap": {"bar": "missed, with an error in a change of 23%, against a bar of 9% and 39% for predicting no change", "least_change_taken_as_resolved": "26%"}, "mean bond length": {"bar": "missed, with an error in a change of 2.7% among films, against a bar of 2% and 22% for predicting no change", "least_change_taken_as_resolved": "4%"}, "mean coordination number": {"bar": "missed, with an error in a change of 13% (15% among films), against a bar of 10% and 69% for predicting no change", "least_change_taken_as_resolved": "17%"}}}, "atoms_in_the_cell": {"La": 6, "O": 67, "Si": 29}, "density_g_per_cm3": 3.028, "youngs_modulus_gpa": 76.359, "mean_coordination": 4.543, "mean_bond_length_angstrom": 1.895, "formation_energy_ev_per_atom": -3.099, "static_dielectric_constant": 6.732, "refractive_index": 1.581, "tauc_gap_ev": 6.831, "bulk_modulus_gpa": 47.414, "shear_modulus_gpa": 31.0, "electronic_dielectric_constant": 2.466, "hse06_gap_between_levels_at_gamma_ev": 6.0, "failures": [], "structure_from_the_learned_potential": {"cubic_cell_side_angstrom": 11.467, "positions_angstrom": {"La": [[1.999, 0.809, 1.685], [4.286, 1.421, 4.985], [4.562, 4.493, 7.861], [0.295, 0.572, 5.293], [5.582, 5.478, 11.296], [10.244, 10.099, 2.597]], "O": [[8.491, 9.854, 6.652], [0.68, 8.452, 10.704], [9.288, 10.281, 0.604], [11.194, 5.459, 7.048], [5.681, 5.125, 2.234], [8.811, 6.003, 8.211], [0.733, 1.219, 8.68], [1.993, 4.973, 3.675], [0.476, 10.52, 1.016], [0.653, 3.619, 5.401], [10.526, 9.744, 5.057], [11.366, 3.53, 2.902], [1.831, 7.508, 4.513], [11.056, 6.594, 9.354], [9.016, 3.491, 8.038], [5.798, 8.855, 7.608], [4.535, 9.137, 9.778], [1.59, 3.617, 7.845], [8.424, 0.99, 7.892], [10.116, 7.217, 0.442], [3.717, 4.346, 10.16], [4.002, 10.754, 7.136], [7.848, 2.551, 5.875], [2.07, 9.761, 5.833], [7.727, 9.224, 4.262], [1.687, 10.276, 8.463], [5.902, 7.578, 3.265], [4.53, 3.124, 6.217], [7.361, 6.877, 11.411], [10.911, 10.619, 7.385], [1.85, 8.334, 1.489], [10.914, 0.997, 2.768], [8.288, 7.979, 2.156], [6.219, 10.822, 5.853], [8.87, 2.534, 3.451], [9.73, 2.845, 1.021], [4.962, 2.41, 11.18], [6.402, 10.044, 2.251], [1.14, 10.22, 3.567], [2.07, 2.214, 3.697], [6.712, 4.527, 9.117], [8.804, 5.314, 1.485], [2.654, 10.226, 11.287], [2.192, 1.3, 6.564], [3.289, 2.089, 8.993], [10.33, 7.951, 7.126], [8.15, 10.693, 9.756], [7.245, 1.628, 10.167], [6.666, 1.066, 1.291], [2.374, 2.265, 0.048], [5.154, 10.968, 0.105], [4.393, 8.608, 0.867], [3.651, 6.648, 2.244], [6.279, 1.718, 3.965], [9.061, 4.484, 10.43], [6.073, 11.461, 8.436], [2.266, 5.535, 6.238], [7.197, 3.504, 0.465], [10.853, 10.975, 9.991], [4.931, 6.626, 8.98], [4.262, 0.324, 2.441], [9.661, 8.714, 9.876], [8.396, 0.246, 4.604], [4.24, 6.038, 4.597], [3.26, 8.286, 7.695], [10.332, 1.836, 6.345], [3.457, 9.087, 3.418]], "Si": [[4.668, 8.104, 8.536], [2.6, 6.069, 4.712], [0.296, 11.13, 8.687], [8.585, 6.858, 0.958], [10.073, 9.447, 6.56], [7.478, 0.484, 9.066], [10.312, 6.518, 7.907], [1.346, 9.379, 0.351], [3.497, 2.781, 10.512], [3.355, 8.203, 2.047], [1.197, 3.578, 3.866], [7.003, 8.686, 2.912], [4.215, 9.747, 11.19], [8.958, 2.253, 7.027], [4.99, 6.218, 3.118], [6.501, 2.083, 0.049], [9.478, 10.209, 10.502], [8.312, 4.617, 8.961], [5.601, 11.353, 1.657], [1.981, 2.014, 7.989], [10.196, 2.447, 2.539], [5.589, 10.431, 7.314], [2.06, 9.133, 4.312], [2.712, 9.762, 7.323], [10.735, 7.686, 10.486], [7.727, 10.425, 5.342], [7.782, 1.821, 4.422], [8.762, 4.031, 0.487], [0.997, 4.56, 6.668]]}}, "structure_relaxed_by_dft": {"cubic_cell_side_angstrom": 11.426, "positions_angstrom": {"La": [[1.962, 0.768, 1.672], [4.262, 1.466, 4.932], [4.538, 4.507, 7.848], [0.309, 0.566, 5.262], [5.532, 5.483, 11.297], [10.148, 10.061, 2.589]], "O": [[8.473, 9.82, 6.635], [0.703, 8.414, 10.618], [9.191, 10.199, 0.59], [11.117, 5.405, 6.998], [5.685, 5.049, 2.284], [8.755, 5.995, 8.171], [0.731, 1.213, 8.676], [2.01, 4.95, 3.641], [0.423, 10.437, 0.999], [0.659, 3.594, 5.366], [10.495, 9.698, 5.012], [11.326, 3.534, 2.868], [1.796, 7.481, 4.472], [11.027, 6.534, 9.305], [8.988, 3.475, 8.05], [5.786, 8.844, 7.583], [4.466, 9.182, 9.701], [1.581, 3.602, 7.826], [8.425, 0.967, 7.88], [10.107, 7.203, 0.444], [3.71, 4.324, 10.153], [3.973, 10.716, 7.091], [7.844, 2.546, 5.878], [2.036, 9.73, 5.8], [7.722, 9.191, 4.255], [1.674, 10.23, 8.449], [5.899, 7.537, 3.259], [4.465, 3.173, 6.18], [7.345, 6.853, 11.391], [10.885, 10.578, 7.338], [1.85, 8.263, 1.464], [10.847, 0.992, 2.752], [8.288, 7.956, 2.167], [6.205, 10.802, 5.82], [8.838, 2.575, 3.446], [9.684, 2.825, 0.999], [4.953, 2.365, 11.145], [6.387, 10.008, 2.26], [1.165, 10.216, 3.52], [2.049, 2.184, 3.67], [6.673, 4.512, 9.099], [8.802, 5.302, 1.514], [2.643, 10.212, 11.294], [2.185, 1.287, 6.544], [3.285, 2.065, 8.969], [10.317, 7.91, 7.083], [8.054, 10.594, 9.7], [7.26, 1.619, 10.15], [6.674, 1.07, 1.311], [2.36, 2.248, 0.062], [5.168, 10.933, 0.108], [4.392, 8.557, 0.83], [3.684, 6.591, 2.2], [6.268, 1.727, 3.953], [9.028, 4.518, 10.407], [6.029, 0.058, 8.381], [2.236, 5.525, 6.218], [7.164, 3.516, 0.472], [10.75, 10.933, 9.936], [4.898, 6.636, 9.008], [4.244, 0.316, 2.437], [9.625, 8.648, 9.814], [8.389, 0.261, 4.582], [4.215, 6.054, 4.599], [3.245, 8.243, 7.64], [10.335, 1.843, 6.351], [3.46, 9.023, 3.397]], "Si": [[4.645, 8.1, 8.507], [2.577, 6.054, 4.697], [0.278, 11.088, 8.66], [8.58, 6.839, 0.969], [10.052, 9.403, 6.523], [7.448, 0.477, 9.037], [10.268, 6.48, 7.864], [1.333, 9.323, 0.344], [3.492, 2.753, 10.486], [3.359, 8.144, 2.018], [1.198, 3.565, 3.833], [6.991, 8.65, 2.913], [4.204, 9.734, 11.148], [8.955, 2.241, 7.031], [4.993, 6.171, 3.132], [6.496, 2.081, 0.062], [9.393, 10.134, 10.446], [8.273, 4.616, 8.942], [5.598, 11.319, 1.664], [1.976, 2.001, 7.97], [10.152, 2.45, 2.52], [5.56, 10.421, 7.278], [2.051, 9.104, 4.276], [2.685, 9.726, 7.291], [10.716, 7.638, 10.429], [7.716, 10.399, 5.326], [7.77, 1.835, 4.419], [8.728, 4.036, 0.495], [0.982, 4.531, 6.642]]}}, "run_times": ["melt and quench on the learned potential PET-MAD-S 1.6 (with VASP's single points, to correct its pressure), 6 runs (99 to 102 atoms): 3,174 to 8,653 s each on 4 vCPUs (AMD EPYC, Intel Xeon).", "r²SCAN+rVV10 relaxation in VASP, 6 runs (99 to 102 atoms): 414 to 1,107 s each on 16 vCPUs (AMD EPYC, Intel Xeon).", "r²SCAN response to a field in VASP, 4 runs (99 to 102 atoms): 1,053 to 1,669 s each on 16 vCPUs (AMD EPYC, Intel Xeon).", "r²SCAN response to a field in VASP (again, by damped steps, as the Born charges had missed their sum rule), 3 runs (99 to 102 atoms): 1,360 to 2,414 s each on 16 vCPUs (AMD EPYC, Intel Xeon).", "r²SCAN+rVV10 force constants in VASP, 4 runs (99 to 102 atoms): 517 to 941 s each on 16 vCPUs (AMD EPYC, Intel Xeon).", "r²SCAN+rVV10 elastic constants in VASP, 6 runs (99 to 102 atoms): 922 to 2,128 s each on 16 vCPUs (AMD EPYC, Intel Xeon).", "HSE06 levels in VASP, 4 runs (99 to 102 atoms): 158 to 384 s each on 16 vCPUs (AMD EPYC, Intel Xeon).", "r²SCAN optical spectrum in VASP, 4 runs (99 to 102 atoms): 539 to 1,226 s each on 16 vCPUs (AMD EPYC, Intel Xeon)."]}